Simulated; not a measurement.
{"formula": "NaCeAgSe3", "space_group": "P2_1/m", "property": "magnetic ground state among collinear orders", "method": {"name": "r²SCAN+rVV10", "program": "dft", "known_error": "On compounds of Ce, Yb and the actinides in our tests, it told rightly whether a magnet has a net moment or is an antiferromagnet in 29 of 41, and gave moments to 30 of 43 that have no magnetic order. Its competing phases and elements may have used any of our builds. Put on one zero, their energies agreed within 0.13 meV per atom in nine of ten, but about one magnetic run in fifty ended in another state."}, "notes": ["r²SCAN leaves the 4f electron of trivalent Ce at the Fermi level, which can make an insulator a metal. A partly filled 4f shell has several states in r²SCAN, and a calculation can end in one that is up to 0.1 eV per atom above the lowest.", "r²SCAN+rVV10 puts Cu's and Ag's filled d levels too high, so such a compound's gap is typically 0.6 to 1.1 eV too narrow, and can close."], "caution": "Some of these results are doubtful; see the notes after them.", "values": {"magnetic_order": "none", "kind_of_order_is_decided_in_this_method": true, "net_moment_μB_per_formula_unit": 0.0}, "structure": {"cell": {"a": 7.665, "b": 4.202, "c": 9.766, "beta": 103.32}, "sites": [["Na", "2e", 0.2635, 0.25, 0.3062], ["Ag", "2e", 0.0844, 0.25, 0.5867], ["Ce", "2e", 0.6989, 0.25, 0.1595], ["Se", "2e", 0.0549, 0.25, 0.848], ["Se", "2e", 0.5652, 0.25, 0.8556], ["Se", "2e", 0.7163, 0.25, 0.4532]], "relaxed_in": "r²SCAN+rVV10", "starting_structure": "a calculated one from the Alexandria database"}, "ground_state": {"method": "r²SCAN+rVV10", "program": "dft", "energy_above_hull_meV_per_atom": 45}, "notes_on_the_results": {"notes": ["The crystal's relaxation moved far from the starting structure.", "No moments survive from a start with parallel spins.", "Its Ce comes out tetravalent, with no moment, which is doubtful in a compound without N, O, F or Cl: in our tests Ce was trivalent in all 30 such compounds that had a gap and a measured structure, though most of their formulas ask for that. So the real crystal, if it exists, may have moments on Ce, and then a narrower gap or none, whatever the method's usual error."]}}